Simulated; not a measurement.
{"material": "amorphous Sc₀.₆Hf₀.₄O₁.₇ on GaN", "family": "amorphous insulators on GaN and silicon carbide", "design": {"channel": "GaN", "host": "Sc", "guest": "Hf", "share": 0.4, "nitrogen": 0}, "what": "one cell of amorphous Sc₀.₆Hf₀.₄O₁.₇", "formula": "Hf16Sc24O68", "method": "Quenched from the melt with the learned potential PET-MAD, which also gave the vibrations, and relaxed with its cell in r²SCAN (our DFT code). The gap with vibrations is from one snapshot, so its difference from the gap at rest is noisy. A gap is at Γ. It passes over one filled level for every 20 anions, and up to as many empty ones that are spread over fewer than ten atoms. The optical permittivity is from r²SCAN in VASP.", "check_against_measurements": {"summary": "Barriers for holes were compared with 18 photoemission values from three groups, mostly of simple oxides on GaN. A change of insulator within one group's values was 0.63 eV off, against 1.03 eV for predicting no change, but among the metal oxides alone it was hardly better than predicting no change. Barriers for electrons failed the same check (1.6 eV off, no better than no change), and oxynitrides, the interface's own dipole and the other properties are unchecked.", "properties": {"barrier for holes": {"bar": "missed, with an error in a change of 0.63 eV, where 0.5 was allowed and predicting no change gives 1.03", "least_change_taken_as_resolved": "0.65 eV"}}, "failed": {"barrier for electrons": "an error in a change of 1.63 eV, against a bar of 0.50 and 1.60 for predicting no change"}}, "caveats": ["The hybrid's gaps of these glasses can miss those of real films by about 2 eV either way. Silica's is 9.9 eV against a measured 8.9 (Afanas'ev and Stesmans, 2000), and MgO's barriers on GaN are 2.3 eV for holes and 0.1 for electrons, against a measured 1.2 and 2.8 (Supardan and colleagues, 2019)."], "caution": "Some of these results are doubtful; see the notes after them.", "quench_ps": 14.4, "partly_crystallised": false, "density_g_cm3": 5.69, "optical_permittivity_zz": 3.882, "gap_ev": {"r2scan": 4.441, "hse06": 5.607, "dielectric_dependent_pbe0": 6.438, "dielectric_dependent_pbe0_with_vibrations": 6.253}, "cations": {"Hf": {"anions_around": 6.0, "median_bond_angstrom": 2.08}, "Sc": {"anions_around": 5.667, "median_bond_angstrom": 2.088}}, "largest_force_left_ev_angstrom": 0.037, "structure_from_learned_potential": {"lattice_angstrom": [[11.353, 0.0, 0.0], [0.0, 11.353, 0.0], [0.0, 0.0, 11.353]], "sites_fractional": [["O", 0.6459, 0.683, 0.8903], ["O", 0.8477, 0.8614, 0.6278], ["Hf", 0.9802, 0.8557, 0.4701], ["O", 0.6718, 0.3145, 0.4975], ["O", 0.2845, 0.4774, 0.2407], ["O", 0.4611, 0.631, 0.3759], ["O", 0.1651, 0.489, 0.7111], ["O", 0.9717, 0.2386, 0.0934], ["O", 0.5692, 0.007, 0.1339], ["Sc", 0.7358, 0.1544, 0.4372], ["O", 0.5784, 0.766, 0.6111], ["Sc", 0.846, 0.6468, 0.2957], ["O", 0.7723, 0.8735, 0.0642], ["Sc", 0.5592, 0.3613, 0.6348], ["O", 0.5274, 0.9896, 0.6603], ["Sc", 0.8978, 0.0454, 0.6896], ["O", 0.0737, 0.4043, 0.2311], ["Sc", 0.4802, 0.6103, 0.9163], ["Sc", 0.6576, 0.7445, 0.0748], ["O", 0.7828, 0.6288, 0.124], ["O", 0.1391, 0.8666, 0.4181], ["O", 0.1942, 0.5773, 0.4416], ["Sc", 0.6337, 0.0722, 0.7808], ["Sc", 0.223, 0.5946, 0.8418], ["Sc", 0.808, 0.9584, 0.2236], ["Hf", 0.1464, 0.3077, 0.7145], ["O", 0.8824, 0.8249, 0.3272], ["O", 0.3781, 0.6941, 0.8014], ["Sc", 0.2814, 0.2042, 0.9349], ["O", 0.148, 0.0668, 0.953], ["Sc", 0.5888, 0.3467, 0.9121], ["Sc", 0.4023, 0.4377, 0.1006], ["Sc", 0.176, 0.9094, 0.8504], ["Hf", 0.1253, 0.5706, 0.2811], ["Hf", 0.0915, 0.1067, 0.1131], ["O", 0.4351, 0.3056, 0.2281], ["O", 0.6053, 0.7938, 0.2432], ["O", 0.4752, 0.7423, 0.0561], ["O", 0.2154, 0.0958, 0.5181], ["Hf", 0.7212, 0.557, 0.7935], ["O", 0.561, 0.5053, 0.0663], ["O", 0.1346, 0.7432, 0.7904], ["Sc", 0.5788, 0.6187, 0.5133], ["Hf", 0.1425, 0.8115, 0.1227], ["O", 0.0148, 0.7121, 0.5769], ["O", 0.7953, 0.0378, 0.8422], ["O", 0.9097, 0.4727, 0.6157], ["Hf", 0.2286, 0.3019, 0.2691], ["Hf", 0.8031, 0.4421, 0.4842], ["O", 0.3079, 0.9417, 0.7346], ["Hf", 0.9442, 0.6311, 0.0161], ["O", 0.736, 0.0808, 0.6161], ["O", 0.5492, 0.481, 0.8011], ["Hf", 0.3589, 0.0763, 0.6252], ["O", 0.5915, 0.2381, 0.7781], ["O", 0.6956, 0.967, 0.4049], ["O", 0.4337, 0.298, 0.9905], ["O", 0.0802, 0.1898, 0.3079], ["Sc", 0.3506, 0.5031, 0.4287], ["Sc", 0.0635, 0.5286, 0.5586], ["O", 0.4632, 0.4871, 0.5588], ["O", 0.1361, 0.317, 0.8872], ["O", 0.8949, 0.2724, 0.4435], ["O", 0.8799, 0.6511, 0.8401], ["O", 0.7962, 0.4093, 0.2686], ["O", 0.5803, 0.1483, 0.3114], ["Sc", 0.7373, 0.4439, 0.0994], ["Hf", 0.055, 0.1806, 0.494], ["O", 0.0153, 0.8065, 0.9913], ["O", 0.9131, 0.4622, 0.0564], ["O", 0.1532, 0.9636, 0.2025], ["O", 0.9664, 0.5526, 0.3875], ["O", 0.208, 0.2607, 0.095], ["Sc", 0.0689, 0.385, 0.0346], ["O", 0.4209, 0.0175, 0.4465], ["Hf", 0.4347, 0.9239, 0.036], ["Hf", 0.9698, 0.7627, 0.7366], ["O", 0.013, 0.6779, 0.1842], ["Hf", 0.435, 0.2001, 0.3965], ["O", 0.5252, 0.9317, 0.8858], ["Hf", 0.9158, 0.2811, 0.2573], ["O", 0.3145, 0.3305, 0.4216], ["O", 0.7295, 0.5959, 0.4167], ["O", 0.6864, 0.5074, 0.6226], ["O", 0.6565, 0.2727, 0.0684], ["Sc", 0.4285, 0.7223, 0.2323], ["O", 0.2641, 0.8554, 0.9993], ["O", 0.0201, 0.1823, 0.6773], ["Sc", 0.8922, 0.9451, 0.9606], ["O", 0.0004, 0.9316, 0.792], ["O", 0.3852, 0.892, 0.2409], ["O", 0.2869, 0.2008, 0.7456], ["O", 0.4595, 0.2165, 0.5717], ["Sc", 0.4632, 0.8367, 0.744], ["O", 0.1112, 0.3433, 0.5382], ["O", 0.2414, 0.698, 0.2104], ["Hf", 0.5197, 0.1844, 0.1275], ["O", 0.1001, 0.5626, 0.9778], ["O", 0.3063, 0.1366, 0.287], ["Sc", 0.2599, 0.9776, 0.3564], ["O", 0.384, 0.0912, 0.0325], ["O", 0.3334, 0.5233, 0.9655], ["O", 0.9575, 0.0284, 0.5074], ["Sc", 0.6789, 0.9114, 0.5689], ["O", 0.8212, 0.1305, 0.2769], ["O", 0.9424, 0.0097, 0.1131], ["Sc", 0.5445, 0.9556, 0.3058], ["O", 0.7471, 0.4349, 0.9085]]}, "structure_after_r2scan": {"lattice_angstrom": [[11.42, -0.223, 0.055], [-0.223, 11.364, -0.047], [0.055, -0.047, 11.298]], "sites_fractional": [["O", 0.6461, 0.6854, 0.8915], ["O", 0.8477, 0.859, 0.629], ["Hf", 0.9783, 0.8534, 0.4723], ["O", 0.6756, 0.3135, 0.4994], ["O", 0.2873, 0.4809, 0.2431], ["O", 0.4637, 0.6348, 0.3764], ["O", 0.168, 0.4895, 0.7125], ["O", 0.9744, 0.2337, 0.0937], ["O", 0.5631, 0.011, 0.1304], ["Sc", 0.7361, 0.156, 0.4377], ["O", 0.5784, 0.7672, 0.6099], ["Sc", 0.8527, 0.6418, 0.2936], ["O", 0.768, 0.8735, 0.0671], ["Sc", 0.5615, 0.3625, 0.6343], ["O", 0.5282, 0.9925, 0.6543], ["Sc", 0.9003, 0.043, 0.6927], ["O", 0.076, 0.4033, 0.2319], ["Sc", 0.4785, 0.612, 0.9135], ["Sc", 0.656, 0.7386, 0.0784], ["O", 0.7849, 0.6268, 0.1234], ["O", 0.137, 0.8651, 0.4201], ["O", 0.1973, 0.5786, 0.4441], ["Sc", 0.6377, 0.0731, 0.7781], ["Sc", 0.2225, 0.5979, 0.8439], ["Sc", 0.8054, 0.9534, 0.229], ["Hf", 0.1516, 0.307, 0.714], ["O", 0.8808, 0.821, 0.3294], ["O", 0.3781, 0.6952, 0.8013], ["Sc", 0.2801, 0.2028, 0.9344], ["O", 0.147, 0.0641, 0.9572], ["Sc", 0.5868, 0.3472, 0.9102], ["Sc", 0.4019, 0.4387, 0.0998], ["Sc", 0.1753, 0.9096, 0.8517], ["Hf", 0.1281, 0.5704, 0.284], ["Hf", 0.0915, 0.1043, 0.1193], ["O", 0.4345, 0.3093, 0.2278], ["O", 0.6028, 0.8007, 0.2425], ["O", 0.4742, 0.7436, 0.0555], ["O", 0.2142, 0.0994, 0.5179], ["Hf", 0.7189, 0.5607, 0.7948], ["O", 0.5602, 0.5109, 0.0674], ["O", 0.1314, 0.7422, 0.7918], ["Sc", 0.5843, 0.6193, 0.5099], ["Hf", 0.1421, 0.8082, 0.1213], ["O", 0.0125, 0.7108, 0.5774], ["O", 0.7967, 0.0339, 0.8435], ["O", 0.9121, 0.4688, 0.6177], ["Hf", 0.2288, 0.3035, 0.2699], ["Hf", 0.8068, 0.4434, 0.4844], ["O", 0.307, 0.9425, 0.7334], ["Hf", 0.9446, 0.6253, 0.0154], ["O", 0.7417, 0.08, 0.6175], ["O", 0.5476, 0.4799, 0.8005], ["Hf", 0.3576, 0.0782, 0.623], ["O", 0.5951, 0.2378, 0.7764], ["O", 0.6921, 0.9703, 0.404], ["O", 0.4322, 0.2984, 0.9897], ["O", 0.0794, 0.1885, 0.3063], ["Sc", 0.3519, 0.5061, 0.4305], ["Sc", 0.0665, 0.5273, 0.5627], ["O", 0.4696, 0.4853, 0.5548], ["O", 0.1373, 0.3146, 0.8867], ["O", 0.8971, 0.2721, 0.4427], ["O", 0.8795, 0.6492, 0.8419], ["O", 0.7973, 0.4067, 0.2691], ["O", 0.5762, 0.1522, 0.3092], ["Sc", 0.7351, 0.4427, 0.1012], ["Hf", 0.0544, 0.181, 0.4931], ["O", 0.0118, 0.8052, 0.9945], ["O", 0.9124, 0.4554, 0.0582], ["O", 0.1529, 0.9599, 0.202], ["O", 0.9686, 0.5491, 0.3897], ["O", 0.2097, 0.2627, 0.095], ["Sc", 0.0688, 0.3821, 0.034], ["O", 0.4158, 0.0223, 0.4457], ["Hf", 0.436, 0.9234, 0.0302], ["Hf", 0.9693, 0.7623, 0.737], ["O", 0.0146, 0.6718, 0.1852], ["Hf", 0.4327, 0.2043, 0.3947], ["O", 0.5257, 0.9326, 0.8792], ["Hf", 0.9159, 0.282, 0.2562], ["O", 0.3157, 0.3326, 0.4214], ["O", 0.7337, 0.5939, 0.4141], ["O", 0.6905, 0.5116, 0.6218], ["O", 0.6519, 0.2746, 0.0661], ["Sc", 0.4256, 0.7245, 0.2332], ["O", 0.2637, 0.8518, 0.9967], ["O", 0.0225, 0.1818, 0.6778], ["Sc", 0.8916, 0.9437, 0.9641], ["O", 0.0019, 0.9307, 0.7929], ["O", 0.3834, 0.8923, 0.2438], ["O", 0.2881, 0.2017, 0.7456], ["O", 0.4582, 0.2209, 0.5711], ["Sc", 0.4593, 0.8402, 0.7361], ["O", 0.1135, 0.3443, 0.5375], ["O", 0.2403, 0.6996, 0.2103], ["Hf", 0.5131, 0.1857, 0.1258], ["O", 0.0998, 0.5622, 0.9791], ["O", 0.3035, 0.1383, 0.2844], ["Sc", 0.2583, 0.9773, 0.3553], ["O", 0.3821, 0.0882, 0.0265], ["O", 0.3321, 0.5222, 0.9654], ["O", 0.9588, 0.0257, 0.5071], ["Sc", 0.6813, 0.9118, 0.5681], ["O", 0.8184, 0.13, 0.2763], ["O", 0.9422, 0.0058, 0.1194], ["Sc", 0.541, 0.9613, 0.3041], ["O", 0.7435, 0.4416, 0.9108]]}, "notes_on_the_results": {"known_limit": "Against 12 measured cases on GaN and SiC, ten of this method's conduction edges were within about 0.8 eV, as often high as low. MgO's was about 3 eV too low, and that of an oxide of Al and Ti 1.5 eV too high. So a change in the barrier for electrons between insulators was no better than predicting none. "}, "run_times": ["r²SCAN and HSE06 on the channel's crystal in our DFT code (4 atoms): 11 s on 16 vCPUs (Intel Xeon).", "melt, quench and vibrations of the glass with PET-MAD, 6 runs (108 atoms): 1,511 to 1,806 s each on 4 vCPUs (AMD EPYC).", "r²SCAN relaxation of the glass in our DFT code, 6 runs (108 atoms): 99 to 429 s each on 16 vCPUs (AMD EPYC).", "levels of the glass in our DFT code, once with HSE06 and twice with dielectric-dependent PBE0, 6 runs (108 atoms): 391 to 631 s each on 16 vCPUs (AMD EPYC).", "melt and quench of the insulator on the channel with PET-MAD, 10 runs (285 atoms): 765 to 2,555 s each on 16 vCPUs (AMD EPYC, Intel Xeon).", "r²SCAN relaxation of the stack in our DFT code, 10 runs (375 atoms): 381 to 980 s each on 16 vCPUs (AMD EPYC, Intel Xeon)."]}